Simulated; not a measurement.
{"material": "amorphous Si₀.₇Sr₀.₃O₁.₇ on 4H-SiC", "family": "amorphous insulators on GaN and silicon carbide", "design": {"channel": "4H-SiC", "host": "Si", "guest": "Sr", "share": 0.3, "nitrogen": 0}, "what": "one cell of amorphous Si₀.₇Sr₀.₃O₁.₇", "formula": "Sr12O68Si28", "method": "Quenched from the melt with the learned potential PET-MAD, which also gave the vibrations, and relaxed with its cell in r²SCAN (our DFT code). The gap with vibrations is from one snapshot, so its difference from the gap at rest is noisy. A gap is at Γ. It passes over one filled level for every 20 anions, and up to as many empty ones that are spread over fewer than ten atoms. The optical permittivity is from r²SCAN in VASP.", "check_against_measurements": {"summary": "Barriers for holes were compared with 18 photoemission values from three groups, mostly of simple oxides on GaN. A change of insulator within one group's values was 0.63 eV off, against 1.03 eV for predicting no change, but among the metal oxides alone it was hardly better than predicting no change. Barriers for electrons failed the same check (1.6 eV off, no better than no change), and oxynitrides, the interface's own dipole and the other properties are unchecked.", "properties": {"barrier for holes": {"bar": "missed, with an error in a change of 0.63 eV, where 0.5 was allowed and predicting no change gives 1.03", "least_change_taken_as_resolved": "0.65 eV"}}, "failed": {"barrier for electrons": "an error in a change of 1.63 eV, against a bar of 0.50 and 1.60 for predicting no change"}}, "known_limit": "Against 12 measured cases on GaN and SiC, ten of this method's conduction edges were within about 0.8 eV, as often high as low. MgO's was about 3 eV too low, and that of an oxide of Al and Ti 1.5 eV too high. So a change in the barrier for electrons between insulators was no better than predicting none.", "caveats": ["By our own rule, a cell is partly crystallised if its cations' strongest Bragg peak is over half a perfect crystal's. Glassy ones have 0.15 to 0.4 of it, and some lie between.", "The hybrid's gaps of these glasses can miss those of real films by about 2 eV either way. Silica's is 9.9 eV against a measured 8.9 (Afanas'ev and Stesmans, 2000), and MgO's barriers on GaN are 2.3 eV for holes and 0.1 for electrons, against a measured 1.2 and 2.8 (Supardan and colleagues, 2019)."], "quench_ps": 13.8, "partly_crystallised": false, "density_g_cm3": 2.899, "optical_permittivity_zz": 2.37, "gap_ev": {"r2scan": 4.455, "hse06": 5.454, "dielectric_dependent_pbe0": 7.848, "dielectric_dependent_pbe0_with_vibrations": 7.564}, "cations": {"Si": {"anions_around": 4.0, "median_bond_angstrom": 1.628}, "Sr": {"anions_around": 6.167, "median_bond_angstrom": 2.559}}, "largest_force_left_ev_angstrom": 0.03, "structure_from_learned_potential": {"lattice_angstrom": [[11.96, 0.0, 0.0], [0.0, 11.96, 0.0], [0.0, 0.0, 11.96]], "sites_fractional": [["O", 0.3893, 0.854, 0.1746], ["O", 0.4627, 0.6554, 0.0505], ["O", 0.6379, 0.7955, 0.0918], ["O", 0.2172, 0.1164, 0.9252], ["O", 0.1735, 0.7787, 0.4409], ["O", 0.1725, 0.8264, 0.2187], ["Sr", 0.463, 0.3627, 0.2524], ["Sr", 0.1157, 0.667, 0.6548], ["Si", 0.4734, 0.7206, 0.6136], ["O", 0.0785, 0.117, 0.52], ["Si", 0.7278, 0.1436, 0.0699], ["O", 0.1284, 0.9397, 0.848], ["O", 0.0505, 0.1409, 0.7949], ["Sr", 0.7784, 0.2032, 0.6944], ["Sr", 0.2942, 0.5518, 0.922], ["O", 0.5747, 0.4309, 0.4874], ["Si", 0.2667, 0.8759, 0.1306], ["Sr", 0.4856, 0.7119, 0.2629], ["O", 0.0218, 0.7923, 0.967], ["O", 0.2062, 0.5037, 0.7175], ["Si", 0.0871, 0.0649, 0.8994], ["Si", 0.1204, 0.8544, 0.3392], ["Si", 0.5924, 0.6718, 0.0357], ["O", 0.9539, 0.3395, 0.0001], ["O", 0.2362, 0.297, 0.6557], ["O", 0.273, 0.3533, 0.3021], ["Si", 0.2798, 0.8283, 0.5175], ["O", 0.3377, 0.7224, 0.5894], ["O", 0.161, 0.3974, 0.9521], ["O", 0.8438, 0.3486, 0.8148], ["Si", 0.5707, 0.3039, 0.5425], ["O", 0.4122, 0.1358, 0.019], ["O", 0.456, 0.154, 0.3107], ["O", 0.9202, 0.6034, 0.6164], ["Sr", 0.9768, 0.0606, 0.1978], ["O", 0.5364, 0.2638, 0.8774], ["Si", 0.887, 0.7788, 0.2638], ["O", 0.0169, 0.0546, 0.0099], ["O", 0.8975, 0.7325, 0.7937], ["Si", 0.1576, 0.1091, 0.4108], ["O", 0.5283, 0.633, 0.5239], ["O", 0.4486, 0.2563, 0.5085], ["O", 0.8531, 0.505, 0.1718], ["Sr", 0.7486, 0.5962, 0.4795], ["Si", 0.2779, 0.1236, 0.0445], ["Si", 0.4639, 0.5158, 0.4808], ["Si", 0.1439, 0.8184, 0.9096], ["O", 0.4342, 0.5406, 0.355], ["O", 0.5841, 0.8996, 0.3691], ["O", 0.8994, 0.0919, 0.3901], ["Sr", 0.2196, 0.0973, 0.6831], ["O", 0.8726, 0.0487, 0.6014], ["Si", 0.6142, 0.6082, 0.7956], ["Si", 0.7256, 0.465, 0.1374], ["O", 0.2355, 0.8224, 0.0111], ["O", 0.8334, 0.8743, 0.1772], ["O", 0.9085, 0.2595, 0.5418], ["O", 0.1457, 0.9852, 0.3572], ["O", 0.4464, 0.3592, 0.0543], ["O", 0.5791, 0.4821, 0.8271], ["O", 0.673, 0.2308, 0.5055], ["O", 0.8089, 0.8515, 0.9567], ["Si", 0.4162, 0.1458, 0.4364], ["Si", 0.067, 0.4011, 0.0455], ["O", 0.6963, 0.0061, 0.0634], ["O", 0.2577, 0.012, 0.1201], ["O", 0.0827, 0.3524, 0.172], ["O", 0.5081, 0.6737, 0.7356], ["O", 0.9834, 0.848, 0.3356], ["Sr", 0.7975, 0.2683, 0.3511], ["O", 0.4745, 0.0417, 0.5053], ["Si", 0.5186, 0.3665, 0.7914], ["Sr", 0.7835, 0.9213, 0.4721], ["O", 0.8664, 0.6452, 0.9995], ["O", 0.2372, 0.9182, 0.6007], ["Sr", 0.5099, 0.0134, 0.1838], ["O", 0.8007, 0.1615, 0.1784], ["O", 0.7241, 0.6045, 0.7181], ["O", 0.5241, 0.8432, 0.583], ["O", 0.7409, 0.3977, 0.019], ["Si", 0.4956, 0.9138, 0.4671], ["O", 0.5775, 0.3189, 0.6785], ["O", 0.7942, 0.7339, 0.3459], ["Si", 0.8998, 0.7555, 0.9266], ["O", 0.7814, 0.7693, 0.5965], ["Si", 0.2955, 0.4143, 0.671], ["O", 0.2825, 0.1278, 0.4561], ["O", 0.9604, 0.6907, 0.1948], ["O", 0.3894, 0.4024, 0.7756], ["O", 0.0459, 0.536, 0.0656], ["O", 0.7839, 0.1931, 0.9562], ["Si", 0.1868, 0.2873, 0.2317], ["Si", 0.835, 0.6831, 0.683], ["Si", 0.9324, 0.593, 0.1066], ["Si", 0.8304, 0.3247, 0.9444], ["O", 0.6412, 0.6745, 0.9091], ["Si", 0.4957, 0.2475, 0.0076], ["O", 0.6768, 0.3992, 0.2417], ["O", 0.2409, 0.2222, 0.1249], ["O", 0.12, 0.1896, 0.3082], ["O", 0.6551, 0.5806, 0.116], ["O", 0.6008, 0.1945, 0.0814], ["Sr", 0.0569, 0.3418, 0.771], ["Si", 0.9377, 0.1302, 0.5159], ["O", 0.3709, 0.4729, 0.5687], ["Si", 0.7449, 0.8791, 0.071], ["O", 0.3765, 0.858, 0.4243], ["O", 0.181, 0.7169, 0.8324]]}, "structure_after_r2scan": {"lattice_angstrom": [[11.765, -0.387, -0.229], [-0.387, 11.82, 0.522], [-0.229, 0.522, 12.089]], "sites_fractional": [["O", 0.392, 0.869, 0.1911], ["O", 0.4569, 0.6403, 0.0651], ["O", 0.6461, 0.7679, 0.0854], ["O", 0.1894, 0.1473, 0.9452], ["O", 0.1765, 0.7914, 0.4694], ["O", 0.1747, 0.823, 0.2435], ["Sr", 0.4508, 0.3834, 0.2226], ["Sr", 0.1403, 0.6792, 0.6761], ["Si", 0.4794, 0.7399, 0.6074], ["O", 0.0791, 0.1129, 0.5181], ["Si", 0.7308, 0.1285, 0.0584], ["O", 0.1301, 0.9576, 0.8663], ["O", 0.0248, 0.1463, 0.7993], ["Sr", 0.8224, 0.1561, 0.7233], ["Sr", 0.3057, 0.5663, 0.9312], ["O", 0.5601, 0.4804, 0.5459], ["Si", 0.2636, 0.8823, 0.1503], ["Sr", 0.5117, 0.725, 0.2637], ["O", 0.024, 0.7877, 0.978], ["O", 0.2506, 0.5172, 0.7348], ["Si", 0.0693, 0.0717, 0.9094], ["Si", 0.1203, 0.8535, 0.3557], ["Si", 0.5871, 0.6469, 0.0368], ["O", 0.9432, 0.3636, 0.9724], ["O", 0.182, 0.3315, 0.6393], ["O", 0.2535, 0.3989, 0.265], ["Si", 0.2823, 0.8626, 0.5383], ["O", 0.345, 0.7611, 0.6187], ["O", 0.157, 0.4215, 0.9557], ["O", 0.826, 0.3445, 0.7918], ["Si", 0.5879, 0.3463, 0.5361], ["O", 0.3995, 0.1329, 0.0242], ["O", 0.4417, 0.1717, 0.3031], ["O", 0.961, 0.5642, 0.6958], ["Sr", 0.9816, 0.0637, 0.1998], ["O", 0.5224, 0.238, 0.86], ["Si", 0.8802, 0.7613, 0.2687], ["O", 0.9903, 0.0422, 0.0108], ["O", 0.898, 0.7336, 0.8025], ["Si", 0.1656, 0.1107, 0.4186], ["O", 0.4875, 0.6751, 0.4953], ["O", 0.4734, 0.2893, 0.4779], ["O", 0.8431, 0.4662, 0.1683], ["Sr", 0.7639, 0.5561, 0.4843], ["Si", 0.2671, 0.1344, 0.0573], ["Si", 0.4515, 0.5389, 0.4771], ["Si", 0.1476, 0.8288, 0.926], ["O", 0.4642, 0.5371, 0.3479], ["O", 0.5893, 0.9249, 0.371], ["O", 0.8946, 0.0714, 0.3887], ["Sr", 0.2014, 0.1247, 0.6901], ["O", 0.8818, 0.0115, 0.6032], ["Si", 0.6142, 0.5872, 0.7912], ["Si", 0.7131, 0.429, 0.119], ["O", 0.2354, 0.83, 0.0335], ["O", 0.8408, 0.8583, 0.1705], ["O", 0.8947, 0.2289, 0.5357], ["O", 0.1446, 0.9888, 0.3646], ["O", 0.4634, 0.3558, 0.0264], ["O", 0.5562, 0.4604, 0.8019], ["O", 0.7004, 0.3535, 0.4694], ["O", 0.8094, 0.846, 0.9501], ["Si", 0.4273, 0.1688, 0.4322], ["Si", 0.0571, 0.4076, 0.0398], ["O", 0.6977, 0.9895, 0.0538], ["O", 0.2347, 0.0169, 0.1334], ["O", 0.0629, 0.3163, 0.1491], ["O", 0.5302, 0.6684, 0.7135], ["O", 0.9816, 0.8281, 0.3436], ["Sr", 0.8045, 0.261, 0.3365], ["O", 0.5066, 0.0742, 0.5018], ["Si", 0.5174, 0.337, 0.76], ["Sr", 0.7889, 0.8857, 0.4786], ["O", 0.8591, 0.6373, 0.0114], ["O", 0.2337, 0.947, 0.6124], ["Sr", 0.5145, 0.0363, 0.199], ["O", 0.8005, 0.1472, 0.1699], ["O", 0.7373, 0.5833, 0.741], ["O", 0.5505, 0.863, 0.5822], ["O", 0.7286, 0.3897, 0.9935], ["Si", 0.5096, 0.9436, 0.4703], ["O", 0.5976, 0.2943, 0.6659], ["O", 0.7758, 0.7195, 0.3447], ["Si", 0.8992, 0.7509, 0.9324], ["O", 0.8338, 0.7141, 0.5875], ["Si", 0.2857, 0.4229, 0.6552], ["O", 0.2933, 0.1426, 0.4672], ["O", 0.9418, 0.6613, 0.2169], ["O", 0.3892, 0.3442, 0.7101], ["O", 0.0419, 0.5318, 0.0868], ["O", 0.788, 0.1871, 0.9459], ["Si", 0.1821, 0.2964, 0.2216], ["Si", 0.861, 0.648, 0.7062], ["Si", 0.9231, 0.5753, 0.12], ["Si", 0.8176, 0.3269, 0.9218], ["O", 0.6185, 0.6434, 0.9081], ["Si", 0.4968, 0.2385, 0.9917], ["O", 0.658, 0.3424, 0.2108], ["O", 0.2577, 0.2331, 0.1376], ["O", 0.1299, 0.197, 0.3142], ["O", 0.6476, 0.5467, 0.1122], ["O", 0.6034, 0.1754, 0.0583], ["Sr", 0.0435, 0.3793, 0.7732], ["Si", 0.9346, 0.1068, 0.5124], ["O", 0.3372, 0.4941, 0.5406], ["Si", 0.7497, 0.8657, 0.0634], ["O", 0.376, 0.903, 0.4442], ["O", 0.1908, 0.7374, 0.8511]]}, "run_times": ["r²SCAN and HSE06 on the channel's crystal in our DFT code (8 atoms): 8 s on 16 vCPUs (Intel Xeon).", "melt, quench and vibrations of the glass with PET-MAD, 6 runs (108 atoms): 1,005 to 2,732 s each on 4 vCPUs (AMD EPYC, Intel Xeon).", "r²SCAN relaxation of the glass in our DFT code, 6 runs (108 atoms): 101 to 425 s each on 16 vCPUs (AMD EPYC, Intel Xeon).", "levels of the glass in our DFT code, once with HSE06 and twice with dielectric-dependent PBE0, 6 runs (108 atoms): 180 to 678 s each on 16 vCPUs (AMD EPYC, Intel Xeon).", "melt and quench of the insulator on the channel with PET-MAD, 10 runs (288 atoms): 872 to 1,787 s each on 16 vCPUs (AMD EPYC, Intel Xeon).", "r²SCAN relaxation of the stack in our DFT code, 10 runs (384 atoms): 221 to 599 s each on 16 vCPUs (AMD EPYC, Intel Xeon)."]}